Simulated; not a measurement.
{"formula": "Ca2La4Bi3N2", "space_group": "I4/mmm", "property": "relaxed structure and formation energy", "method": {"name": "r²SCAN+rVV10", "program": "our DFT code"}, "notes": ["A learned potential took the relaxation's first steps, and DFT finished it. No distortion of lower symmetry was looked for, except any that an order of spins or orbitals brings, so the crystal may be unstable against one.", "The values with spin–orbit coupling rest on a further run, with no atom moved. All the others leave it out. In our tests on six compounds, our DFT code and VASP differed by 0.01 eV per atom on average in the coupling's effect on the formation energy.", "The hull is built from a list of measured and predicted phases of these elements, in the same method. Most of those were relaxed by a learned potential and then loosely by DFT, which in a few left the potential's cell as it was.", "Without spin–orbit coupling, which lowers free atoms of Tl, Pb, Bi and Po, the cohesive energy is too high.", "The states at the Fermi level are averaged over about 0.1 eV.", "A label such as Bi1 counts that element's sites, in the structure's order.", "The formation energy is relative to fcc Ca, double hcp La, rhombohedral Bi and N₂ molecules.", "Our list of phases has no other structure of this formula, so none was compared."], "values": {"formation_energy_eV_per_atom": -1.277, "energy_above_hull_meV_per_atom": 87, "cohesive_energy_eV_per_atom": 4.78, "band_gap_eV": 0.0, "states_at_fermi_level_per_eV_per_atom": 0.29, "unenhanced_sommerfeld_coefficient_mJ_per_K2_per_mol_of_atoms": 0.68, "density_g_per_cm3": 6.68, "volume_Å3_per_atom": 29.15, "magnetic_order": "none", "formation_energy_with_spin_orbit_eV_per_atom": -1.263, "band_gap_with_spin_orbit_eV": 0.0, "states_at_fermi_level_with_spin_orbit_per_eV_per_atom": 0.31, "dimensions_of_bonding": 3, "is_polar": false, "nearest_neighbours_Å": {"Ca–N": 2.38, "La–N": 2.51, "Ca–Bi": 3.24, "La–Bi": 3.39}, "neighbours": {"Ca": "1 N at 2.38 Å, 5 Bi (1 at 3.24 and 4 at 3.52 Å) and 4 La at 3.73 Å", "La": "2 N at 2.51 Å (161° apart), 4 Bi (2 at 3.39 and 2 at 3.45 Å), 4 La at 3.50 Å and 2 Ca at 3.73 Å", "Bi1": "8 La at 3.39 Å [distorted cube]", "Bi2": "5 Ca (1 at 3.24 and 4 at 3.52 Å) and 4 La at 3.45 Å", "N": "1 Ca at 2.38 Å and 4 La at 2.51 Å [NCaLa₄ square pyramid]"}, "lowest_mixture_of_other_formulas": [{"formula": "La2BiN", "space_group": "P4/nmm", "share_of_atoms": 0.636, "formation_energy_eV_per_atom": -1.521, "structure_is_from": "the Materials Project"}, {"formula": "Ca5Bi3", "space_group": "Pnma", "share_of_atoms": 0.182, "formation_energy_eV_per_atom": -1.048, "structure_is_from": "the Materials Project"}, {"formula": "Ca3BiN", "space_group": "Pm-3m", "share_of_atoms": 0.114, "formation_energy_eV_per_atom": -1.254, "structure_is_from": "the Materials Project"}, {"formula": "La2Bi", "space_group": "I4/mmm", "share_of_atoms": 0.068, "formation_energy_eV_per_atom": -0.93, "structure_is_from": "the Materials Project"}], "energy_above_that_mixture_meV_per_atom": 87}, "structure": {"cell": {"a": 4.951, "c": 26.162}, "sites": [["Ca", "4e", 0, 0, 0.3044], ["La", "8g", 0, 0.5, 0.0888], ["Bi", "2a", 0, 0, 0], ["Bi", "4e", 0, 0, 0.1807], ["N", "4e", 0, 0, 0.3954]], "relaxed_in": "r²SCAN+rVV10", "before_relaxation": {"source": "a calculated one from the Alexandria database", "space_group": "I4/mmm", "cell": {"a": 4.984, "c": 26.393}, "sites": [["Ca", "4e", 0, 0, 0.3052], ["La", "8g", 0, 0.5, 0.089], ["Bi", "2a", 0, 0, 0], ["Bi", "4e", 0, 0, 0.1806], ["N", "4e", 0, 0, 0.3957]]}}, "notes_on_the_results": {"notes": ["No lower state came from starting with parallel spins. The first, coarse run had moments, which died in the relaxation."], "on_the_method": {"known_error": "On compounds with a large volume per atom in our tests, it missed measured formation enthalpies by 0.06 eV per atom and volumes by 1.7% on average. Its competing phases and elements may have used any of our builds. Put on one zero, their energies agreed within 0.13 meV per atom in nine of ten, but about one magnetic run in fifty ended in another state."}}, "run_times": {"relaxation_and_ground_state": ["The learned potential PET-MAD, first guess at the structure, which DFT may not use (11 atoms): 11 s on 4 vCPUs (Intel Xeon).", "Our DFT code, r²SCAN+rVV10 single point, 5 runs (11 atoms): from 10 s (100 k-points, light settings) to 23 s (288 k-points) on 4 vCPUs (AMD EPYC), summing to 85 s.", "Our DFT code, r²SCAN+rVV10 relaxation (11 atoms, 128 k-points, spin-polarised, 5 steps): 18 s on 16 vCPUs (AMD EPYC).", "Our DFT code, r²SCAN+rVV10 single point with band energies (11 atoms, 128 k-points, bands at 91 k-points): 15 s on 16 vCPUs (AMD EPYC).", "Our DFT code, r²SCAN+rVV10 single point with density of states (11 atoms, 64 k-points, 512-point k-mesh for the density of states): 9 s on 16 vCPUs (AMD EPYC).", "Our DFT code, r²SCAN+rVV10+SOC single point with density of states (11 atoms, 64 k-points, 512-point k-mesh for the density of states): 27 s on 16 vCPUs (AMD EPYC).", "Together these used 25 vCPU-minutes."]}}